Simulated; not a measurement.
{"formula": "ThGeN", "space_group": "P2_1/m", "property": "electric field gradients and quadrupole couplings", "method": {"name": "r²SCAN", "program": "dft", "known_error": "In our tests on 74 crystals, 83 quadrupole couplings of various elements lay typically 10% from the measured ones, and within 25% four times in five, though small ones can be far off."}, "notes": ["The gradients are for atoms at rest. Vzz is the tensor's principal value of largest size. A coupling is the size of eQVzz/h, for the isotope's tabulated quadrupole moment Q (Stone, IAEA, INDC(NDS)-0833, 2021).", "Spin–orbit coupling is left out, which can move the gradients at and beside Th. In our tests it moved some heavy elements' by next to nothing, and Bi's in Bi₂Se₃ by over half.", "We haven't compared a gradient at Th with measurement, so the known error doesn't cover it."], "caution": "Some of these results are doubtful; see the notes after them.", "values": {"sites": {"Th": {"Vzz_1e21_V_per_m2": 30.2, "asymmetry": 0.23, "isotope": "229Th", "quadrupole_coupling_size_MHz": 2270, "highest_NQR_line_MHz": 674}, "Ge": {"Vzz_1e21_V_per_m2": -3.06, "asymmetry": 0.76, "isotope": "73Ge", "quadrupole_coupling_size_MHz": 14.5, "highest_NQR_line_MHz": 2.3}, "N": {"Vzz_1e21_V_per_m2": 0.91, "asymmetry": 0.39, "Vzz_axis": "at 60° to its shortest bond (to Th)", "isotope": "14N", "quadrupole_coupling_size_MHz": 0.449, "highest_NQR_line_MHz": 0.38}}}, "structure": {"cell": {"a": 4.163, "b": 4.07, "c": 7.51, "beta": 105.42}, "sites": [["Th", "2e", 0.1742, 0.25, 0.3433], ["Ge", "2e", 0.4259, 0.25, 0.9085], ["N", "2e", 0.747, 0.25, 0.4966]], "relaxed_in": "r²SCAN", "starting_structure": "a calculated one from the Alexandria database"}, "ground_state": {"method": "r²SCAN", "program": "dft", "energy_above_hull_meV_per_atom": 0, "magnetic_order": "none"}, "notes_on_the_results": {"notes": ["By Löwdin's projections, N's p orbital along the axis of Vzz holds 1.36 electrons, and the two across it 1.35 each on average. These counts move charge from anions to cations, so they compare only between sites with like neighbours, and to about 0.03 electron. In our tests an imbalance of under 0.2 electron followed the gradient poorly.", "At Th and Ge, a coarser mesh of k-points may change the gradient by up to a quarter, or by 0.04 × 10²¹ V/m² where it is small."]}, "run_times": {"this_property": ["r²SCAN single point with electric field gradients, 2 runs (6 atoms): 10 s (1,456 k-points) and 26 s (3,168 k-points) on 16 vCPUs (Intel Xeon).", "r²SCAN single point (6 atoms, 720 k-points): 16 s on 4 vCPUs (AMD EPYC).", "Together these used 11 vCPU-minutes."]}}